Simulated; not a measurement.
{"formula": "MnTiO3", "space_group": "R-3", "property": "band gap", "method": {"name": "HSE06, without phonons or spin–orbit coupling", "program": "dft", "known_error": "In our tests on 44 magnetic insulators of 3d metals, HSE06 missed the measured gap, mostly an edge of absorption, by 0.7 eV on average, and was usually too wide."}, "notes": ["HSE06's band edges were sought on its k-mesh, at points where the ground state's bands lie at or near their edges, and where its own levels pointed to a narrower gap. So a place that symmetry doesn't fix is usually taken from those bands, and is only rough.", "Excitations within a partly filled d shell can absorb light far below this gap.", "Coordinates of k are in the reciprocal axes of the conventional cell.", "The remaining notes are on the crystal's structure and ground state.", "r²SCAN+U can choose the wrong magnetic order, or give one to a crystal that really has none."], "values": {"band_gap_eV": 3.58, "gap_type": "indirect", "valence_top_at": "near k = (0.43, −0.03, 0.73)", "conduction_bottom_at": "near k = (0.09, 0.39, 0.54)", "least_direct_gap_eV": 3.64, "least_direct_gap_at": "near k = (0.08, 0.4, 0.08)", "sizes_of_the_largest_moments_within_atomic_spheres_μB": {"Mn": 4.17}}, "measured": ["Measured: ordered moment 4.529 μB (for Mn, 5 K, neutron powder diffraction)."], "structure": {"cell": {"a": 5.143, "c": 14.29}, "sites": [["Mn", "6c", 0, 0, 0.1408], ["Ti", "6c", 0, 0, 0.3525], ["O", "18f", 0.015, 0.3775, 0.9227]], "relaxed_in": "r²SCAN+U (U = 1.7 eV on Mn and 1.4 eV on Ti)", "starting_structure": "a measured one from the Crystallography Open Database"}, "ground_state": {"method": "r²SCAN+U", "program": "dft", "energy_above_hull_meV_per_atom": 0, "band_gap_eV": 2.64, "magnetic_order": "antiferromagnetic"}, "run_times": {"this_property": ["HSE06 single point with band energies (10 atoms, 4×4×4 k-mesh, bands at 3 k-points, spin-polarised): 48 s on 16 vCPUs (Intel Xeon)."]}}